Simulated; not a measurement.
{"formula": "CaZr4Zn5", "space_group": "P4/mmm", "property": "orbital make-up of the electronic states", "method": {"name": "r²SCAN, with Löwdin's projections of the states", "program": "our DFT code", "known_error": "In our tests on 61 crystals, our DFT code and VASP agreed within 0.05 eV on a centre and 1 point on a share nine times in ten, but another choice of orbitals often changes a share by 10 to 60% of itself, and typically moves a centre by 0.1 eV, or by 0.3 for an early metal's d and 0.7 for a metal's p."}, "notes": ["Our DFT code projects the states on free atoms' orbitals, made orthogonal by Löwdin's method, and our own script averages over energy, so counts and shares are approximate.", "A shell's centre is the mean energy of the middle 80% of its filled states, over all its element's atoms, and its marks are the means around their 10% and 90% points. Its count includes its share of the bonds, so a formally empty shell has one too.", "In our tests against measurement (in arXiv:1505.05245 and arXiv:2007.11150), r²SCAN put the d states of Zn and Cd 1.6 to 3.2 eV too high.", "Energies are from the Fermi level, and states are counted down to −17 eV. A shell may have gaps between its marks, so its centre is a mean and needn't be a level. Weight in a distant band can pull a mark far out, and the centre too.", "Densities of states are of both spins, and are converged to about 5%, except beside narrow peaks and in dips. Those at the Fermi level are averaged over about 0.1 eV, so beside a steep edge they take in its tail.", "The rest of the states lies in shells that aren't named, such as most elements' outer s, or in no orbital, as between the atoms. Most metals' empty p shells aren't projected on, so their neighbours' counts and shares take in part of that weight.", "The empty d shell of Ca is projected on for the shares, and not for the counts.", "The d shell of Ca is wide enough to take in part of the neighbours' states, so its weight at the Fermi level can be too high."], "values": {"filled_shells": {"Zr 4d": {"electrons_per_atom": 3.6, "centre_eV": -1.73, "lower_mark_eV": -4.9, "upper_mark_eV": -0.4}, "Zn 3d": {"electrons_per_atom": 9.9, "centre_eV": -7.32, "lower_mark_eV": -7.5, "upper_mark_eV": -7.1}}, "states_at_the_fermi_level_per_eV_per_atom": 0.26, "mean_states_per_eV_per_atom_in_ranges_from_the_fermi_level": {"−1.5 to 0 eV": 0.71, "−0.3 to 0 eV": 0.4, "0 to 0.3 eV": 0.42, "0 to 1.5 eV": 0.65}, "shares_at_the_fermi_level_percent": {"Zr 4d": 61, "Ca 3d": 13, "Zn 3d": 1, "the rest": 25}, "states_at_the_fermi_level_per_eV_per_atom_of_its_element": {"Ca 3d": 0.33, "Zr 4d": 0.39, "Zn 3d": 0.006}}, "structure": {"cell": {"a": 3.382, "c": 16.864}, "sites": [["Ca", "1a", 0, 0, 0], ["Zr", "2g", 0, 0, 0.2088], ["Zr", "2g", 0, 0, 0.4034], ["Zn", "1d", 0.5, 0.5, 0.5], ["Zn", "2h", 0.5, 0.5, 0.1202], ["Zn", "2h", 0.5, 0.5, 0.3072]], "relaxed_in": "r²SCAN", "starting_structure": "a calculated one from the Alexandria database"}, "ground_state": {"method": "r²SCAN", "program": "our DFT code", "energy_above_hull_meV_per_atom": 23, "magnetic_order": "none"}, "notes_on_the_results": {"notes": ["Within 1.5 eV of the Fermi level the density of states, per eV and atom and averaged over about 0.1 eV, is highest (1.01) at −0.55 eV. It stays above half of that from −2.23 to −0.23 eV, which reaches beyond those 1.5 eV. Within 1.5 eV of the Fermi level it is lowest (0.25) at −0.05 eV."]}, "run_times": {"this_property": ["Our DFT code, r²SCAN single point with density of states, 2 runs (10 atoms, 363 k-points, 1,444-point k-mesh for the density of states): 14 to 18 s each on 16 vCPUs (AMD EPYC).", "Of these, the runs added for the analysis of the shells (methods run: r²SCAN) used 4.8 vCPU-minutes.", "Of these, the runs added for the analysis of the Fermi level (methods run: r²SCAN) used 3.7 vCPU-minutes.", "A calculation may also rest on runs that weren't added for it."]}}